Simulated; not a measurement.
{"formula": "KPtIO6", "space_group": "P312", "property": "lattice thermal conductivity", "of": {"temperature_K": 300}, "method": {"name": "the phonons' Boltzmann equation with three-phonon, four-phonon and isotope scattering, and wave-like tunnelling between branches, on forces from r²SCAN", "program": "The DFT code, phono3py 4.13 and FourPhonon 1.3, with our own scripts for the force constants", "known_error": "In our test of r²SCAN near 300 K on 44 crystals that are bonded in three dimensions, it lay typically 13% above single crystals' measured values and 50% above polycrystals', and one in ten was off by a factor of 2."}, "notes": ["The crystal is taken as perfectly ordered, and any mixing of its elements on one kind of site, as in a solid solution, would usually lower the conductivity, and greatly if their masses differ widely.", "The conductivity is a mean over directions, for the perfect lattice as it is at 0 K, whether or not that survives to this temperature.", "The force constants were fitted to the forces in 158 randomly displaced supercells, with Born charges found by perturbation theory with r²SCAN.", "The strongest bonds set the cubic forces' share, which says little of a loosely held atom.", "The carriers' medians are weighted by the heat that each mode carries, and that of the free path needn't be the product of the other two. These medians follow whichever modes still carry the heat, so more scattering can raise them.", "The carriers' speed along a direction is only its part that way, and the figures that name no direction are of the mean.", "Branches are counted from the lowest at each wavevector.", "The phonons' mesh has 1,089 wavevectors, and a listed mode's share of the heat is that of all its equivalent wavevectors together. The modes nearest Γ also stand for the longer waves that the mesh misses, so their shares, and those of the lowest frequencies, depend on the mesh.", "Tunnelling between branches is in the conductivity, and is left out of the shares of the heat and of the medians.", "The grains' walls are taken to scatter every phonon. The values by axis within one grain include tunnelling.", "Wavevectors q are in the reciprocal axes of the conventional cell.", "The values leave out spin–orbit coupling.", "The remaining notes are on the crystal's structure and ground state.", "In our tests on compounds of Rh, Ir, Pd, Pt or Au with oxygen or a halogen, the gap in r²SCAN was typically 30 to 50% narrower than HSE06's, which may itself be too wide.", "With spin–orbit coupling a gap in r²SCAN is usually too narrow, so it needn't be nearer the real one than the gap without."], "structure": {"cell": {"a": 5.184, "c": 6.02}, "sites": [["K", "1a", 0, 0, 0], ["Pt", "1d", "1/3", "2/3", 0.5], ["I", "1f", "2/3", "1/3", 0.5], ["O", "6l", 0.3753, 0.0146, 0.6772]], "relaxed_in": "r²SCAN", "starting_structure": "a calculated one, made by putting other elements into a structure from the Materials Project or the Crystallography Open Database and relaxing it with the learned potential PET-OMat"}, "values": {"conductivity_W_per_m_K": 8.2, "conductivity_by_axis_W_per_m_K": {"a": 12, "b": 12, "c": 1.1}, "isotopically_pure_conductivity_W_per_m_K": 8.3, "conductivity_in_100_nm_grains_W_per_m_K": 5.5, "conductivity_by_axis_within_one_100_nm_grain_W_per_m_K": {"a": 7.8, "b": 7.8, "c": 0.78}, "frequency_below_which_heat_is_carried_in_100_nm_grains_cm-1": {"50%": 78, "90%": 220}, "percent_of_heat_by_the_lowest_three_branches_in_100_nm_grains": 69, "lattice_thermal_diffusivity_mm2_per_s": 4.2, "isochoric_heat_capacity_MJ_per_m3_K": 1.97, "heat_carriers": {"median_free_path_nm": 31, "median_speed_km_per_s": 2.8, "median_lifetime_ps": 14, "percent_of_heat_capacity_that_carries_half_the_heat": 2.3}, "heat_carriers_along_the_best_direction": {"median_speed_km_per_s": 2.4, "median_lifetime_ps": 14, "percent_of_heat_capacity_that_carries_half_the_heat": 1.3}, "heat_carriers_along_the_worst_direction": {"median_speed_km_per_s": 1.3, "median_lifetime_ps": 17, "percent_of_heat_capacity_that_carries_half_the_heat": 0.36}, "frequency_below_which_heat_is_carried_cm-1": {"50%": 70, "90%": 203}, "percent_of_heat_by_frequency_cm-1": {"0 to 50": 28, "50 to 100": 48, "100 to 150": 9, "150 to 200": 4, "200 to 250": 5, "250 to 300": 3, "over 300": 3}, "percent_of_heat_by_branch": {"1": 14, "2": 26, "3": 37, "4": 1, "5": 5, "6": 2, "7 to 27": 15}, "modes_that_carry_the_most_heat": [{"branch": 3, "at": "q = (1/11, 0, 0)", "equivalent_wavevectors": 6, "frequency_cm-1": 39, "speed_km_per_s": 5.7, "lifetime_ps": 70, "percent_of_heat": 8.4}, {"branch": 2, "at": "q = (1/11, 0, 0)", "equivalent_wavevectors": 6, "frequency_cm-1": 19, "speed_km_per_s": 2.8, "lifetime_ps": 120, "percent_of_heat": 3.4}, {"branch": 3, "at": "q = (1/11, 0, 1/9)", "equivalent_wavevectors": 12, "frequency_cm-1": 41, "speed_km_per_s": 5.5, "lifetime_ps": 18, "percent_of_heat": 3.3}, {"branch": 3, "at": "q = (2/11, 0, 1/9)", "equivalent_wavevectors": 12, "frequency_cm-1": 77, "speed_km_per_s": 5.3, "lifetime_ps": 18, "percent_of_heat": 2.4}, {"branch": 3, "at": "q = (1/11, 1/11, 0)", "equivalent_wavevectors": 6, "frequency_cm-1": 66, "speed_km_per_s": 5.3, "lifetime_ps": 26, "percent_of_heat": 2.0}, {"branch": 3, "at": "q = (2/11, 0, 2/9)", "equivalent_wavevectors": 12, "frequency_cm-1": 78, "speed_km_per_s": 5.1, "lifetime_ps": 16, "percent_of_heat": 1.9}, {"branch": 3, "at": "q = (2/11, −1/11, 1/9)", "equivalent_wavevectors": 6, "frequency_cm-1": 65, "speed_km_per_s": 5.1, "lifetime_ps": 27, "percent_of_heat": 1.8}, {"branch": 2, "at": "q = (1/11, 0, 1/9)", "equivalent_wavevectors": 12, "frequency_cm-1": 21, "speed_km_per_s": 2.6, "lifetime_ps": 39, "percent_of_heat": 1.6}], "heat_capacity_weighted_anharmonic_linewidth_percent_of_frequency": 1.2, "cubic_forces_at_classical_thermal_displacements_percent_of_harmonic": 13, "four_phonon_percent_of_heat_carrying_phonons_scattering": 10, "tunnelling_percent_of_conductivity": 1}, "ground_state": {"method": "r²SCAN", "program": "dft", "energy_above_hull_meV_per_atom": 0, "magnetic_order": "none"}, "notes_on_the_results": {"notes": ["The conductivity would be 12% higher without four-phonon scattering, and unchanged in the relaxation-time approximation.", "Our own correction for the longest sound waves, which phono3py's mesh samples poorly, gives 8% of the conductivity.", "By the fitted force constants, the lowest optical mode at Γ is 107 cm⁻¹, moving the atoms mostly perpendicular to c, with 91% of its kinetic energy on K; and the lowest mode of the waves that double the cell, at A, is 32 cm⁻¹, moving the atoms mostly perpendicular to c, with 47% of its kinetic energy on Pt, 30% on I and 23% on O. Under 40 cm⁻¹ the fit can be off by tens of cm⁻¹, and can hide a weak instability. A mode can be low because its atoms are heavy, so these shares needn't show which atom is held most loosely.", "A separate calculation of its harmonic spectrum, by frozen waves, found no imaginary mode at its own wavevectors."]}, "run_times": {"this_property": ["Drawing of randomly displaced supercells: 1 s on 4 vCPUs (AMD EPYC).", "r²SCAN single point, 160 runs: from 7 s (27 atoms, 6 k-points) to 49 s (45 atoms, 2×2×2 k-mesh) on 4 vCPUs (Intel Xeon), summing to 67 min.", "r²SCAN single point, 2 runs (45 atoms, 12 k-points): 14 to 16 s each on 16 vCPUs (Intel Xeon).", "r²SCAN DFPT permittivity and Born charges with their ground state (9 atoms, 150 k-points, further k-points of its own for the field's response): 11 s on 16 vCPUs (Intel Xeon).", "phono3py and FourPhonon, phonon Boltzmann transport with three-phonon scattering and randomly sampled four-phonon processes, after a fit of force constants to given forces (9 atoms, 1,089 three-phonon q-points): 4.5 min on 16 vCPUs (AMD EPYC).", "Together these used 5.9 vCPU-hours."]}}